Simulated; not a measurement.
{"formula": "NiRhSn2", "space_group": "Pmc2_1", "property": "Bader charges", "method": {"name": "r²SCAN, with Bader's analysis of the density", "program": "our DFT code", "known_error": "In our tests on over 100 crystals, our DFT code's and VASP's mean charges of an element differed by 0.01 e in the median, and by about 0.3 e at most, in perchlorates, where our DFT code's match a calculation with all the electrons."}, "notes": ["Sites are numbered by element in the order of the structure's list, and are given only where an element's atoms differ by 0.05 e or more.", "A Bader charge is not an oxidation state: in a salt it's usually smaller, and in an alloy it also counts how the atoms share the space.", "Our own script averages the atoms' charges, and gives any maximum of the density on a bond between two like atoms of a non-metal or metalloid to those atoms.", "Electrons between the atoms, as in an electride, count as an atom's unless the density has a maximum there.", "The values leave out spin–orbit coupling."], "caution": "The crystal's structure or ground state is in some doubt; see the notes after the results.", "structure": {"cell": {"a": 3.86, "b": 6.378, "c": 5.755}, "sites": [["Ni", "2a", 0, 0.047, 0], ["Rh", "2b", 0.5, 0.4555, 0.0163], ["Sn", "2a", 0, 0.3328, 0.3076], ["Sn", "2b", 0.5, 0.1516, 0.7104]], "relaxed_in": "r²SCAN", "starting_structure": "a calculated one from the Open Quantum Materials Database"}, "values": {"mean_charges_e": {"Ni": -0.36, "Rh": -0.69, "Sn": 0.53}, "charges_of_unlike_sites_e": {"Sn1": 0.59, "Sn2": 0.46}, "mean_basin_volumes_Å3": {"Ni": 14.4, "Rh": 18.8, "Sn": 18.8}}, "ground_state": {"method": "r²SCAN", "program": "our DFT code", "energy_above_hull_meV_per_atom": 46, "magnetic_order": "none"}, "notes_on_the_results": {"notes": ["The remaining notes are on the crystal's structure and ground state.", "Another structure of this formula, one from Alexandria in space group Pnnm, lies 26 meV per atom below the crystal."]}, "run_times": {"this_property": ["Our DFT code, r²SCAN single point with Bader charges (8 atoms, 648 k-points): 82 s on 4 vCPUs (Intel Xeon)."]}}